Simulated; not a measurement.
{"material": "amorphous SiO₂/largely crystalline HfO₂ with an oxide layer of 50% Na and 50% Nb", "family": "dipole layers between amorphous silica and largely crystalline hafnia", "design": {"dopant": "Na", "codopant": "Nb", "share": 50}, "added_cations_1e14_per_cm2": {"Na": 3.63, "Nb": 3.63}, "method": "Learned potentials made this structure. NEP89 quenched the two films, and PET-MAD relaxed them, and then, with every mass set to 25 u, melted the middle of the stack at 5000 K, held it at 3200 K for 4.5 ps, cooled it to 1400 K in 9 ps and then to 100 K, and relaxed it. r²SCAN at 500 eV (PAW, Γ point, dipole correction) then relaxed it for up to 12 steps, towards 0.12 eV/Å. Atoms tagged 0 stayed where the potentials put them, and those tagged 2 moved as one body. The undoped stacks' and crystalline oxides' values were calculated beforehand in the DFT code, with the same PAW files. A threshold shift is the vacuum step of a blank, which is the same stack with a layer of HfO₂, less this stack's.", "check_against_measurements": "This method missed its check: for six elements, differences between mean shifts were 0.32 V off, where 0.25 was allowed and predicting no change gives 0.44. That supports a large change's direction, and not its size. The other quantities are unchecked. No measured shift was compared for Na. No measured shift was compared for Nb.", "limits": "There is no silicon channel, gate metal or fixed charge, and the layer was put at the interface by hand. The potentials have no explicit long-range electrostatics. PET-MAD's energies favour large dipoles more than r²SCAN's do, so it probably exaggerates differences between layers. The slab's free faces can set its gap. The melt's height is fixed by an assumed volume for each oxide, which the added thickness mostly repeats.", "note": "This is one small glass. Its step scatters from glass to glass by 0.6 to 1.2 V, depending on the layer, so only the mean of many is a prediction. A state's shares are as the DFT code divides it among the atoms, and another division would give other shares.", "zero_of_the_shifts": "The blank only adds HfO₂ to HfO₂, which should shift nothing, yet its vacuum step lies 0.26 ± 0.05 V from that of the stack with no layer, for an unknown cause. So the zero of these shifts is unsure by about that much, and those from the blank were mostly more negative than the measured ones.", "threshold_shift_of_all_cells_V": {"mean": -1.181, "standard_error": 0.086, "cells": 126, "mean_from_the_stack_with_no_layer": -0.92}, "r2SCAN": {"vacuum_step_hafnia_less_silica_eV": -0.68, "slab_gap_eV": 3.888, "highest_filled_state_shares": {"Si": 0.0, "O": 0.95, "Hf": 0.04, "Na": 0.0, "Nb": 0.0}, "lowest_empty_state_shares": {"Si": 0.02, "O": 0.32, "Hf": 0.04, "Na": 0.01, "Nb": 0.61}, "threshold_shift_V": -1.722, "largest_force_left_eV_per_angstrom": 1.007, "dopants": {"Na": {"effective_coordination_number": 3.22, "oxygen_bond_angstrom": 2.332, "share_of_its_oxygens_on_Si": 0.67, "share_of_its_oxygens_on_Hf": 0.08}, "Nb": {"effective_coordination_number": 4.57, "oxygen_bond_angstrom": 1.922, "share_of_its_oxygens_on_Si": 0.43, "share_of_its_oxygens_on_Hf": 0.48}}, "Si_O_Si_bridges": 41, "oxygens_on_one_Si": 13, "O_O_bonds": 0}, "structure_from_the_learned_potentials": {"cell_angstrom": [10.5, 10.5, 29.0], "elements": "Si O O O O O Si Si Si O O Si O O O O Si O Si O O Si Si O O O Si O O Si O O Si Si O Si O Si O O Si Si Si O O O O O Si O O O O O O O O O Si O O O Si O Si O Si O O O Si O Hf Hf Hf O O O O O O O O O O O O Hf Hf Hf O O Hf Hf Hf O Hf Hf O Hf Hf O O O O O Hf O O O Hf Hf O Hf O O O Hf O Hf O O O O O O O O Hf O O O O O O Hf Hf Hf O Hf O O O O O O Na O O Nb Nb Na Na O O O O O O Nb Nb O O Na", "tags": "11100010111010010101100000010100011110001100100101010010101101101001010122221122211221111112112221212121112211112111221221111222221221212221112211111111111111111111", "positions_angstrom": [[7.684, 5.071, 11.204], [8.803, 5.244, 9.965], [1.916, 9.188, 10.753], [1.648, 9.165, 5.648], [3.771, 7.743, 5.271], [7.476, 1.032, 5.912], [2.915, 2.313, 11.935], [8.667, 5.42, 8.325], [5.442, 3.575, 15.365], [2.249, 1.144, 11.103], [6.476, 4.12, 10.567], [5.131, 8.196, 6.058], [0.657, 10.26, 12.842], [7.151, 5.95, 8.205], [3.136, 3.356, 7.214], [5.651, 0.526, 13.148], [9.757, 3.975, 6.302], [2.162, 9.131, 17.408], [4.71, 3.02, 7.186], [4.217, 2.976, 11.211], [2.193, 6.179, 11.361], [0.182, 9.459, 6.265], [2.316, 7.725, 5.967], [6.136, 0.165, 7.934], [9.752, 8.157, 5.927], [8.655, 4.036, 7.491], [6.038, 0.501, 6.374], [4.236, 9.109, 12.039], [9.465, 2.635, 5.497], [1.88, 4.756, 10.942], [4.958, 1.707, 6.248], [1.26, 6.576, 5.548], [10.224, 6.617, 6.112], [3.514, 9.154, 10.59], [3.86, 3.895, 15.12], [5.557, 2.856, 10.263], [8.72, 3.403, 15.01], [5.891, 5.716, 7.216], [1.317, 1.88, 8.515], [0.708, 3.971, 7.019], [5.81, 0.092, 9.553], [9.873, 3.792, 16.144], [0.189, 0.71, 8.674], [9.818, 6.382, 7.684], [6.342, 3.683, 13.99], [0.458, 9.828, 7.84], [9.933, 0.17, 5.549], [6.292, 1.438, 10.358], [9.016, 1.282, 6.265], [0.765, 3.41, 15.378], [6.062, 6.858, 6.042], [10.456, 0.373, 10.225], [9.345, 1.273, 7.886], [4.539, 5.926, 8.107], [3.817, 7.684, 9.93], [2.402, 7.455, 7.577], [5.77, 7.345, 15.95], [9.585, 5.311, 5.374], [1.086, 10.495, 11.364], [8.408, 4.2, 12.422], [4.741, 8.423, 7.628], [4.19, 10.307, 9.655], [7.858, 4.313, 13.956], [5.104, 2.772, 8.73], [5.787, 9.665, 12.279], [5.697, 9.625, 5.551], [1.774, 3.389, 8.085], [1.845, 4.337, 9.404], [5.662, 4.224, 6.616], [9.764, 3.002, 17.572], [3.788, 7.325, 8.384], [6.398, 9.568, 10.719], [4.393, 4.51, 23.289], [7.893, 9.762, 23.308], [6.142, 1.845, 22.193], [7.893, 0.73, 21.915], [0.871, 6.902, 18.386], [7.678, 2.012, 18.078], [6.144, 8.468, 23.677], [4.394, 3.257, 21.705], [7.896, 8.512, 21.722], [7.884, 7.37, 17.973], [6.645, 8.694, 13.254], [6.14, 5.657, 23.722], [6.139, 0.411, 23.729], [3.142, 1.79, 13.431], [6.141, 2.367, 20.041], [3.762, 8.318, 16.495], [4.484, 8.721, 19.69], [6.145, 6.121, 17.732], [6.199, 7.431, 20.015], [4.393, 0.729, 21.907], [9.458, 6.09, 18.403], [2.75, 5.921, 18.556], [4.392, 9.764, 23.304], [0.892, 0.731, 21.908], [0.892, 4.511, 23.295], [8.123, 3.324, 19.584], [4.395, 8.509, 21.721], [6.094, 0.816, 18.508], [7.891, 4.51, 23.293], [4.664, 9.869, 17.794], [2.643, 0.414, 23.725], [9.652, 2.014, 20.021], [6.062, 4.562, 16.446], [9.774, 5.347, 16.557], [2.644, 7.1, 22.202], [9.639, 3.218, 23.668], [2.476, 4.495, 19.963], [7.778, 5.848, 14.447], [4.188, 3.307, 19.662], [1.01, 8.588, 19.507], [9.646, 8.47, 23.678], [7.878, 8.695, 19.527], [9.548, 7.463, 20.071], [6.098, 10.014, 20.013], [7.893, 5.985, 21.909], [9.642, 1.848, 22.197], [2.914, 0.994, 16.021], [9.644, 7.101, 22.203], [2.644, 5.658, 23.722], [2.7, 9.848, 19.77], [9.486, 0.602, 16.125], [9.938, 9.772, 19.02], [2.577, 2.005, 19.982], [2.644, 3.218, 23.66], [0.888, 3.258, 21.711], [9.644, 0.413, 23.729], [2.643, 1.847, 22.191], [7.892, 3.258, 21.708], [4.681, 4.963, 18.693], [9.642, 5.658, 23.723], [0.894, 5.983, 21.909], [2.743, 7.334, 20.102], [0.893, 8.508, 21.721], [0.896, 3.191, 19.321], [0.893, 9.765, 23.304], [6.143, 7.1, 22.201], [6.142, 3.216, 23.662], [2.745, 0.588, 18.115], [9.891, 4.583, 19.679], [7.568, 5.003, 18.702], [4.394, 5.983, 21.904], [2.643, 8.47, 23.675], [4.362, 1.921, 18.184], [1.82, 3.548, 11.97], [7.631, 1.114, 14.591], [4.428, 7.354, 18.18], [1.633, 5.781, 14.251], [2.198, 4.763, 15.546], [6.291, 7.012, 14.071], [1.718, 7.739, 12.919], [4.747, 6.119, 11.36], [5.533, 1.91, 15.616], [7.71, 10.116, 18.038], [1.805, 4.308, 17.61], [2.931, 6.398, 16.463], [4.738, 6.394, 13.572], [4.123, 9.457, 14.859], [9.399, 0.874, 17.86], [4.188, 0.821, 14.702], [0.907, 1.325, 18.153], [6.961, 6.317, 11.863], [0.807, 1.045, 14.718]]}, "structure_after_r2SCAN": {"cell_angstrom": [10.5, 10.5, 29.0], "elements": "Si O O O O O Si Si Si O O Si O O O O Si O Si O O Si Si O O O Si O O Si O O Si Si O Si O Si O O Si Si Si O O O O O Si O O O O O O O O O Si O O O Si O Si O Si O O O Si O Hf Hf Hf O O O O O O O O O O O O Hf Hf Hf O O Hf Hf Hf O Hf Hf O Hf Hf O O O O O Hf O O O Hf Hf O Hf O O O Hf O Hf O O O O O O O O Hf O O O O O O Hf Hf Hf O Hf O O O O O O Na O O Nb Nb Na Na O O O O O O Nb Nb O O Na", "tags": "11100010111010010101100000010100011110001100100101010010101101101001010122221122211221111112112221212121112211112111221221111222221221212221112211111111111111111111", "positions_angstrom": [[7.984, 4.939, 11.153], [8.985, 5.227, 9.889], [2.154, 9.365, 11.093], [1.648, 9.165, 5.648], [3.771, 7.743, 5.271], [7.476, 1.032, 5.912], [3.172, 2.392, 11.903], [8.667, 5.42, 8.325], [6.081, 3.538, 15.164], [2.231, 1.424, 11.052], [6.782, 4.006, 10.489], [5.131, 8.196, 6.058], [0.657, 10.614, 12.847], [7.151, 5.95, 8.205], [3.136, 3.356, 7.214], [5.966, 0.446, 12.839], [9.757, 3.975, 6.302], [2.904, 9.043, 17.218], [4.71, 3.02, 7.186], [4.525, 2.928, 11.214], [1.296, 6.212, 11.249], [0.182, 9.459, 6.265], [2.316, 7.725, 5.967], [6.136, 0.165, 7.934], [9.752, 8.157, 5.927], [8.655, 4.036, 7.491], [6.038, 0.501, 6.374], [4.629, 8.817, 11.98], [9.465, 2.635, 5.497], [1.678, 4.791, 10.935], [4.958, 1.707, 6.248], [1.26, 6.576, 5.548], [10.224, 6.617, 6.112], [3.672, 9.091, 10.717], [4.5, 3.796, 14.841], [5.775, 2.811, 10.196], [9.419, 3.352, 14.801], [5.891, 5.716, 7.216], [1.317, 1.88, 8.515], [0.708, 3.971, 7.019], [5.94, 0.039, 9.541], [10.597, 3.744, 15.912], [0.189, 0.71, 8.674], [9.818, 6.382, 7.684], [6.98, 3.683, 13.806], [0.458, 9.828, 7.84], [9.933, 0.17, 5.549], [6.508, 1.393, 10.229], [9.016, 1.282, 6.265], [1.472, 3.389, 15.115], [6.062, 6.858, 6.042], [10.567, 0.317, 10.226], [9.345, 1.273, 7.886], [4.539, 5.926, 8.107], [3.722, 7.636, 9.95], [2.402, 7.455, 7.577], [6.556, 7.351, 15.793], [9.585, 5.311, 5.374], [1.204, 10.688, 11.399], [8.93, 4.115, 12.218], [4.741, 8.423, 7.628], [4.331, 10.262, 9.794], [8.508, 4.254, 13.8], [5.104, 2.772, 8.73], [6.142, 9.511, 12.139], [5.697, 9.625, 5.551], [1.774, 3.389, 8.085], [1.887, 4.292, 9.426], [5.662, 4.224, 6.616], [10.522, 2.916, 17.314], [3.788, 7.325, 8.384], [6.652, 9.464, 10.547], [5.172, 4.423, 23.044], [8.672, 9.675, 23.062], [6.921, 1.758, 21.947], [8.672, 0.643, 21.67], [1.639, 6.817, 18.16], [8.44, 1.927, 17.833], [6.923, 8.381, 23.432], [5.173, 3.17, 21.459], [8.675, 8.424, 21.477], [8.674, 7.302, 17.74], [7.147, 8.637, 13.056], [6.919, 5.57, 23.477], [6.918, 0.324, 23.483], [3.477, 1.656, 13.288], [6.918, 2.267, 19.8], [4.487, 8.262, 16.279], [5.243, 8.648, 19.46], [6.902, 6.085, 17.568], [6.973, 7.322, 19.745], [5.172, 0.642, 21.662], [10.229, 6.01, 18.18], [3.51, 5.837, 18.337], [5.171, 9.677, 23.059], [1.671, 0.644, 21.663], [1.671, 4.424, 23.05], [8.88, 3.24, 19.339], [5.174, 8.422, 21.476], [6.868, 0.723, 18.268], [8.67, 4.422, 23.048], [5.404, 9.799, 17.581], [3.421, 0.327, 23.48], [10.409, 1.936, 19.769], [6.698, 4.546, 16.228], [10.531, 5.301, 16.311], [3.423, 7.012, 21.956], [10.418, 3.131, 23.423], [3.246, 4.396, 19.716], [8.481, 5.809, 14.239], [4.976, 3.227, 19.425], [1.793, 8.512, 19.26], [10.424, 8.383, 23.433], [8.664, 8.615, 19.296], [10.316, 7.368, 19.832], [6.871, 9.921, 19.772], [8.672, 5.898, 21.664], [10.421, 1.761, 21.951], [3.555, 0.957, 15.863], [10.423, 7.014, 21.958], [3.423, 5.571, 23.477], [3.468, 9.771, 19.561], [10.306, 0.446, 15.941], [10.692, 9.69, 18.832], [3.365, 1.92, 19.734], [3.423, 3.131, 23.415], [1.667, 3.17, 21.466], [10.423, 0.326, 23.484], [3.422, 1.76, 21.946], [8.671, 3.171, 21.462], [5.456, 4.91, 18.516], [10.421, 5.571, 23.478], [1.673, 5.895, 21.663], [3.513, 7.253, 19.866], [1.672, 8.421, 21.476], [1.662, 3.111, 19.087], [1.672, 9.678, 23.058], [6.922, 7.013, 21.956], [6.92, 3.129, 23.416], [3.516, 0.538, 17.928], [10.651, 4.488, 19.426], [8.336, 4.916, 18.446], [5.173, 5.896, 21.659], [3.422, 8.383, 23.43], [5.144, 1.856, 17.947], [2.287, 3.787, 11.99], [9.029, 0.693, 14.027], [5.165, 7.283, 17.956], [2.293, 5.807, 14.064], [2.888, 4.759, 15.326], [6.913, 6.937, 13.923], [1.309, 7.54, 13.001], [4.986, 6.221, 11.494], [6.155, 1.879, 15.38], [8.484, 10.024, 17.812], [2.544, 4.244, 17.364], [3.674, 6.333, 16.252], [5.288, 6.37, 13.658], [4.815, 9.486, 14.72], [10.16, 0.785, 17.658], [4.785, 0.844, 14.5], [1.662, 1.244, 17.965], [7.281, 6.18, 11.843], [1.555, 1.058, 14.674]]}, "run_times": ["melt and quench of 2 cells with the learned potential PET-MAD, 64 runs (164 atoms): 2,143 to 8,063 s each on 4 vCPUs (AMD EPYC, Intel Xeon).", "r²SCAN relaxation, 127 runs (164 atoms): 98 to 1,112 s each on 16 vCPUs (AMD EPYC, Intel Xeon).", "HSE06 single point, 3 runs (164 atoms): 463 to 929 s each on 16 vCPUs (AMD EPYC, Intel Xeon)."]}